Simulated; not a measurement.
{"formula": "CaFe2Al", "space_group": "Pmma", "property": "Bader charges", "method": {"name": "r²SCAN, with Bader's analysis of the density", "program": "our DFT code", "known_error": "In our tests on over 100 crystals, our DFT code's and VASP's mean charges of an element differed by 0.01 e in the median, and by about 0.3 e at most, in perchlorates, where our DFT code's match a calculation with all the electrons."}, "notes": ["Sites are numbered by element in the order of the structure's list, and are given only where an element's atoms differ by 0.05 e or more.", "A Bader charge is not an oxidation state: in a salt it's usually smaller, and in an alloy it also counts how the atoms share the space.", "Our own script averages the atoms' charges, and gives any maximum of the density on a bond between two like atoms of a non-metal or metalloid to those atoms.", "Electrons between the atoms, as in an electride, count as an atom's unless the density has a maximum there.", "The remaining notes are on the crystal's structure and ground state.", "r²SCAN puts the magnetic metals Cr, Fe and Co too low in energy beside many of their compounds, so one that has been made can seem unstable, most of all where that element is among its competing phases.", "r²SCAN can give a metal moments that are too large, or that the real one lacks, and can choose the wrong order."], "structure": {"cell": {"a": 5.186, "b": 3.956, "c": 7.146}, "sites": [["Ca", "2e", 0.25, 0, 0.3202], ["Fe", "2b", 0, 0.5, 0], ["Fe", "2e", 0.25, 0, 0.9086], ["Al", "2f", 0.25, 0.5, 0.6871]], "relaxed_in": "r²SCAN", "starting_structure": "a calculated one from the Alexandria database"}, "values": {"mean_charges_e": {"Ca": 1.32, "Fe": -0.62, "Al": -0.08}, "charges_of_unlike_sites_e": {"Fe1": -0.47, "Fe2": -0.76}, "mean_basin_volumes_Å3": {"Ca": 14.3, "Fe": 17.4, "Al": 24.2}}, "ground_state": {"method": "r²SCAN", "program": "our DFT code", "energy_above_hull_meV_per_atom": 142, "magnetic_order": "ferromagnetic"}, "run_times": {"this_property": ["Our DFT code, r²SCAN single point with Bader charges (8 atoms, 660 k-points, spin-polarised): 23 s on 16 vCPUs (AMD EPYC)."]}}